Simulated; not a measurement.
{"formula": "Ba2Sr2Bi2Se", "space_group": "I4/mmm", "property": "band gap", "method": {"name": "HSE06, without phonons or spin–orbit coupling, but for the values that name the coupling", "program": "dft", "known_error": "In our tests on 56 compounds of Tl, Pb or Bi, HSE06 without spin–orbit coupling missed the measured gap by 0.5 eV on average, and was usually too wide."}, "notes": ["HSE06's band edges were sought on its k-mesh, at points where the ground state's bands lie at or near their edges, and where its own levels pointed to a narrower gap. So a place that symmetry doesn't fix is usually taken from those bands, and is only rough.", "The change that spin–orbit coupling makes to the gap is from HSE06 made self-consistent with it.", "The gap with the coupling is the one to compare with measurement.", "In our tests on 16 gaps under 4 eV, HSE06 with the coupling was 0.2 eV narrower than measured on average, and it can be 1 eV narrower in an ionic crystal.", "Coordinates of k are in the reciprocal axes of the conventional cell.", "The remaining notes are on the crystal's structure and ground state.", "The ground state's two gaps alone don't show whether spin–orbit coupling has inverted the bands."], "caution": "Some of these results are doubtful; see the notes after them.", "structure": {"cell": {"a": 5.645, "c": 18.354}, "sites": [["Ba", "4e", 0, 0, 0.178], ["Sr", "4c", 0, 0.5, 0], ["Bi", "4e", 0, 0, 0.3706], ["Se", "2a", 0, 0, 0]], "relaxed_in": "r²SCAN+rVV10", "starting_structure": "a calculated one from the Alexandria database"}, "values": {"band_gap_eV": 0.95, "gap_type": "indirect, but nearly direct", "valence_top_at": "near k = (0.06, 0.05, 0)", "conduction_bottom_at": "Γ", "least_direct_gap_eV": 0.96, "least_direct_gap_at": "Γ", "band_gap_with_spin_orbit_eV": 0.5, "gap_type_with_spin_orbit": "direct, or nearly so", "least_direct_gap_with_spin_orbit_eV": 0.5}, "ground_state": {"method": "r²SCAN+rVV10", "program": "dft", "energy_above_hull_meV_per_atom": 89, "band_gap_eV": 0.78, "band_gap_with_spin_orbit_eV": 0.39, "magnetic_order": "none"}, "notes_on_the_results": {"notes": ["At their nearest, the two edges' k-points lie 0.09 Å⁻¹ apart.", "In so narrow a gap the coupling may have inverted the bands, which this calculation doesn't check."]}, "run_times": {"this_property": ["HSE06 single point with band energies, 2 runs (7 atoms): 14 s (32 k-points, bands at 2 k-points) and 21 s (75 k-points, bands at 3 k-points) on 16 vCPUs (AMD EPYC).", "HSE06+SOC single point with band energies (7 atoms, 32 k-points, bands at 1 k-point): 67 s on 16 vCPUs (AMD EPYC).", "Together these used 27 vCPU-minutes."]}}